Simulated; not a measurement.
{"formula": "CaIrPdSi2", "space_group": "I-4m2", "property": "optical response and colour of a metal", "method": {"name": "r²SCAN", "program": "dft", "known_error": "In our tests on 21 metals, its reflectance near 633 nm missed the measured one by 4 percentage points in the median, but by 19 to 28 in copper, TiN and AuAl₂, and in an earlier test by 38 in VN."}, "notes": ["The spectrum is that of independent particles, without local fields or spin–orbit coupling. The free electrons' damping isn't calculated, but taken as 0.1 eV. The transitions between bands are smeared by 0.1 eV, and their lifetimes, which would smooth peaks and dips, are left out.", "A reflectance is a flat surface's at normal incidence, and the colour is that of its mirror reflection in daylight. They and ε are means over polarisations. The film is free-standing and has that mean ε, and the sunlight is AM1.5G. The sphere is far smaller than the wavelength, and a value for a range is a mean over photon energy.", "The lowest plasmon is taken as the first energy at which ε₁ rises through zero with an ε₂ under 2, or under 5 if that zero is sharp. The strongest peak of energy loss can lie far higher. Over 8 eV ε₁ often grazes zero, so the plasmon can be many eV wide, and another zero could have counted. Its energy hasn't been tested against measurement."], "values": {"unscreened_plasma_energy_of_free_electrons_eV": 4.39, "least_unscreened_plasma_energy_over_polarisations_eV": 4.15, "polarisation_of_plasmon_and_onset": "none, as they are those of the mean ε", "lowest_plasmon_eV": 16.98, "interband_onset_eV": null, "reflectance_percent": {"450 nm": 43, "550 nm": 48, "633 nm": 61, "650 nm": 62}, "permittivity_at_633_nm": {"ε1": -6.9, "ε2": 13}, "interband_ε2": {"0.5 eV": 47, "0.75 eV": 44, "1 eV": 39, "1.25 eV": 25, "1.5 eV": 21, "2 eV": 12, "3 eV": 8.0, "5 eV": 6.1}, "plasmonic_quality_−ε1/ε2_at_633_nm": 0.53, "colour_CIELAB": {"L*": 77, "a*": 5, "b*": 8, "C*": 9}, "sunlight_absorbed_by_an_opaque_piece_percent": 41, "daylight_through_a_10_nm_film_percent": 38, "width_of_hyperbolic_range_eV": 0.0, "absorption_of_a_small_sphere_in_water_um2_per_um3": {"400 to 700 nm": 25, "700 to 1350 nm": 5.4}, "mean_interband_ε2_from_800_to_2500_nm": 34}, "structure": {"cell": {"a": 4.105, "c": 10.051}, "sites": [["Ca", "2a", 0, 0, 0], ["Ir", "2c", 0, 0.5, 0.25], ["Pd", "2d", 0, 0.5, 0.75], ["Si", "4e", 0, 0, 0.3773]], "relaxed_in": "r²SCAN", "starting_structure": "a calculated one from the Open Quantum Materials Database"}, "ground_state": {"method": "r²SCAN", "program": "dft", "energy_above_hull_meV_per_atom": 44, "magnetic_order": "none"}, "notes_on_the_results": {"notes": ["The free electrons' plasma energy is 4.39 eV (4.5 across c and 4.2 along c). The mean ε₁ first rises through zero at 3.14 eV, but with an ε₂ of 7.5 that is too damped to count as a plasmon. The lowest zero that is sharp, or has little loss, is the plasmon at 16.98 eV. By axis, the lowest plasmons are: none under 8 eV (a zero at 2.25 eV is too damped) across c and 7.19 eV (a zero at 2.84 eV is too damped) along c.", "The mean ε₂ of the transitions between bands is already over 1 at 0.3 eV, the lowest energy that is looked at, so no onset is given. A clear window, in which it stays under 1 just above the plasmon, is looked for only where the plasmon lies under 5 eV.", "At 633 nm, depending on the polarisation, it reflects 59% across c and 63% along c, a contrast of 4 points.", "The absorption of a small sphere of it in water has no strong, clear peak between 0.5 and 5 eV, but rises to 59 μm² per μm³ by 5 eV. The sphere's plasmon needs ε₁ near −3.5 and a small ε₂.", "From 6.47 eV to 7.18 eV, ε₁ is negative for one polarisation and positive for another, and that is the widest of several such stretches. But to count as hyperbolic it has to be larger in size than ε₂ in both, and no such range is 0.05 eV wide. Within that stretch it comes nearest at 7.04 eV, where ε is 1.2 + 5.4i across c and −0.60 + 5.5i along c."]}, "run_times": {"this_property": ["r²SCAN single point with independent-particle optics (5 atoms, 864 k-points, 69 bands, k·p interpolation between the k-points): 30 s on 4 vCPUs (AMD EPYC)."]}}